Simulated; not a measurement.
{"formula": "La3PN5", "space_group": "I4/mcm", "property": "relaxed structure and formation energy", "method": {"name": "r²SCAN", "program": "dft", "known_error": "On compounds other than oxides and halides in our tests, it missed measured formation enthalpies by 0.06 eV per atom and volumes by 1.6% on average. Its competing phases and elements may have used one too. Put on one zero, their energies agreed within 0.13 meV per atom in nine of ten, but about one magnetic run in fifty ended in another state."}, "notes": ["A learned potential took the relaxation's first steps, and DFT finished it. No distortion of lower symmetry was looked for, except any that an order of spins or orbitals brings, so the crystal may be unstable against one.", "The hull is built from a list of measured and predicted phases of these elements, in the same method. Most of those were relaxed by a learned potential and then loosely by DFT, which in a few left the potential's cell as it was.", "The states at the Fermi level are averaged over about 0.1 eV.", "A label such as La1 counts that element's sites, in the structure's order.", "The formation energy is relative to double hcp La, black P (measured enthalpies usually start from red P or else from white P, which lies higher) and N₂ molecules.", "Our list of phases has no other structure of this formula, so none was compared.", "r²SCAN can give a metal moments that are too large, or that the real one lacks, and can choose the wrong order."], "structure": {"cell": {"a": 6.878, "c": 10.992}, "sites": [["La", "4a", 0, 0, 0.25], ["La", "8h", 0.1819, 0.6819, 0], ["P", "4b", 0, 0.5, 0.25], ["N", "4c", 0, 0, 0], ["N", "16l", 0.1324, 0.6324, 0.3434]], "relaxed_in": "r²SCAN", "before_relaxation": {"source": "a calculated one from the Open Quantum Materials Database", "space_group": "I4/mcm", "cell": {"a": 6.827, "c": 10.994}, "sites": [["La", "4a", 0, 0, 0.25], ["La", "8h", 0.181, 0.681, 0], ["P", "4b", 0, 0.5, 0.25], ["N", "4c", 0, 0, 0], ["N", "16l", 0.1338, 0.6338, 0.3438]]}}, "values": {"formation_energy_eV_per_atom": -1.391, "energy_above_hull_meV_per_atom": 0, "cohesive_energy_eV_per_atom": 5.74, "band_gap_eV": 0.0, "states_at_fermi_level_per_eV_per_atom": 0.32, "unenhanced_sommerfeld_coefficient_mJ_per_K2_per_mol_of_atoms": 0.76, "density_g_per_cm3": 6.61, "volume_Å3_per_atom": 14.44, "magnetic_order": "ferromagnetic", "kind_of_order_is_decided_in_this_method": true, "net_moment_μB_per_formula_unit": 0.98, "dimensions_of_bonding": 3, "is_polar": false, "nearest_neighbours_Å": {"P–N": 1.65, "La–N": 2.5}, "neighbours": {"La1": "10 N (2 at 2.75 and 8 at 2.88 Å)", "La2": "8 N (2 at 2.50, 2 at 2.52 and 4 at 2.78 Å)", "P": "4 N at 1.65 Å", "N1": "6 La (4 at 2.52 and 2 at 2.75 Å)", "N2": "1 P at 1.65 Å and 5 La (1 at 2.50, 2 at 2.78 and 2 at 2.88 Å)"}, "shortest_distances_of_other_pairs_Å": {"La–La": 3.54}, "lowest_mixture_of_other_formulas": [{"formula": "LaN", "space_group": "I4mm", "share_of_atoms": 0.444, "formation_energy_eV_per_atom": -1.531, "structure_is_from": "our own calculations"}, {"formula": "La2P3N7", "space_group": "C2/c", "share_of_atoms": 0.444, "formation_energy_eV_per_atom": -1.26, "structure_is_by_analogy": true}, {"formula": "LaN2", "space_group": "C2/c", "share_of_atoms": 0.111, "formation_energy_eV_per_atom": -1.047, "structure_is_from": "OQMD"}], "energy_above_that_mixture_meV_per_atom": -35}, "notes_on_the_results": {"notes": ["Through its 10 N, La1 shares faces with 8 La, edges with 4 La and 4 P, and corners with 10 La. Through its 8 N, La2 shares faces with 9 La, edges with 2 P, and corners with 6 La and 2 P. Through its 4 N, P shares edges with 8 La, and corners with 4 La.", "The LaN in the mixture lies 12 meV per atom below a measured form, which is in space group Fm-3m (COD 1537959).", "The relaxed crystal is itself among the listed phases, one from OQMD."]}, "run_times": {"relaxation_and_ground_state": ["The learned potential PET-MAD, first guess at the structure, which DFT may not use (18 atoms): 16 s on 4 vCPUs (AMD EPYC).", "r²SCAN single point, 2 runs (18 atoms): 17 s (200 k-points, light settings) and 22 s (75 k-points, spin-polarised) on 4 vCPUs (AMD EPYC).", "r²SCAN single point, 12 runs (spin-polarised): from 9 s (18 atoms, 200 k-points, light settings) to 1.8 min (72 atoms, 100 k-points) on 16 vCPUs (AMD EPYC), summing to 6.2 min.", "r²SCAN relaxation, 3 runs (spin-polarised): from 17 s (18 atoms, 144 k-points, 6 steps) to 54 s (72 atoms, 36 k-points, 4 steps) on 16 vCPUs (AMD EPYC), summing to 1.9 min.", "r²SCAN single point (18 atoms, 200 k-points, spin-polarised, light settings): 20 s on 16 vCPUs (Intel Xeon).", "r²SCAN single point with band energies, 2 runs (18 atoms, 400 k-points, spin-polarised): 15 s (bands at 4 k-points) and 30 s (bands at 90 k-points) on 16 vCPUs (AMD EPYC).", "Together these used 2.5 vCPU-hours."]}}